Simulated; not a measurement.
{"formula": "GdGeSbO6", "space_group": "P312", "property": "magnetic ordering temperature, exchange couplings and magnons", "method": {"name": "r²SCAN fit to collinear orders' energies, with a classical Monte Carlo", "program": "The DFT code and UppASD 6.0.2", "known_error": "Our tests had too few crystals with such spins to give its error."}, "notes": ["These values belong to the calculated collinear order, which may well not be the real one, and another order would have others.", "The couplings are from the energies of collinear orders, with the relaxed crystal held. 16 runs were made, in cells of up to 36 atoms. The k-meshes have 24 to 48 points.", "The values leave out spin–orbit coupling.", "The remaining notes are on the crystal's structure and ground state.", "The gap in r²SCAN is typically 20 to 30% too narrow, by our tests.", "r²SCAN can choose the wrong magnetic order, or give one to a crystal that really has none."], "caution": "The crystal's structure or ground state is in some doubt; see the notes after the results.", "structure": {"cell": {"a": 5.091, "c": 4.984}, "sites": [["Gd", "1a", 0, 0, 0], ["Ge", "1d", "1/3", "2/3", 0.5], ["Sb", "1f", "2/3", "1/3", 0.5], ["O", "6l", 0.0118, 0.3726, 0.2848]], "relaxed_in": "r²SCAN", "starting_structure": "a calculated one, made by putting other elements into a structure from the Materials Project or the Crystallography Open Database and relaxing it with the learned potential PET-OMat"}, "values": {"curie_temperature_K": null}, "ground_state": {"method": "r²SCAN", "program": "dft", "energy_above_hull_meV_per_atom": 0, "magnetic_order": "ferromagnetic", "kind_of_order_is_decided_in_this_method": false}, "notes_on_the_results": {"notes": ["They are fitted to E = −Σ J e·e over pairs of unit vectors, so a positive J favours parallel spins. There are 5 couplings, out to 8.8 Å, which take in those of longer bonds. The fit misses the energies by 0.00 meV per spin, where those energies span 0.04 meV per spin. The spins are Gd 7.0 μB, by the orders' net moments.", "No coupling reaches 0.01 meV, so its spins are as good as free, and there are no values.", "The remaining notes are on the crystal's structure and ground state.", "The magnetic order is undecided, since the lowest states are too close to rank with confidence.", "The gap depends on the order: in r²SCAN and on the same k-points, another state, with opposed spins and no net moment, has a gap that is 0.07 eV wider."]}, "run_times": {"this_property": ["r²SCAN single point, 6 runs (18 atoms, spin-polarised): from 11 s to 46 s (both of those: 48 k-points) on 4 vCPUs (Intel Xeon), summing to 2.6 min.", "r²SCAN single point, 10 runs (36 atoms, spin-polarised): from 16 s to 27 s (both of those: 24 k-points) on 16 vCPUs (Intel Xeon), summing to 3.3 min.", "Together these used 63 vCPU-minutes."]}}